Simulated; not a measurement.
{"formula": "YCoSn2", "space_group": "P-1", "property": "magnetic ground state among collinear orders", "method": {"name": "r²SCAN", "program": "dft", "known_error": "On metals of V to Ni other than oxides and halides in our tests, it told rightly whether a magnet has a net moment or is an antiferromagnet in 82 of 96, made strong magnets' net moments 14% too large on average, and gave moments to 13 of 22 that have no magnetic order. Its competing phases and elements may have used any of our builds. Put on one zero, their energies agreed within 0.13 meV per atom in nine of ten, but about one magnetic run in fifty ended in another state."}, "notes": ["The moments are spins alone, and a site's is that within a sphere whose radius is about 0.4 of its atom's shortest bond.", "The values with spin–orbit coupling rest on a further run, with no atom moved and the spins started along c. All the others leave it out.", "r²SCAN puts the magnetic metals Cr, Fe and Co too low in energy beside many of their compounds, so one that has been made can seem unstable, most of all where that element is among its competing phases.", "Plain r²SCAN's moments in the antiferromagnetic metals that we tested were about right where the measured ones are large, but 1 to 2 μB too high where those are about 2 μB or less. Plain r²SCAN also gives moments, small or large, to many metals that have no magnetic order."], "caution": "Some of these results are doubtful; see the notes after them.", "values": {"magnetic_order": "antiferromagnetic", "kind_of_order_is_decided_in_this_method": true, "net_moment_μB_per_formula_unit": 0.0, "site_moments_μB": {"Co": [1.13, -1.13]}, "with_spin_orbit": {"sizes_of_spin_moments_μB": {"Co": 1.11}}, "without_it_on_the_same_k_points": {"sizes_of_spin_moments_μB": {"Co": 1.11}}, "list_of_orders": [{"order": "the ground state's order (spins opposed in half of the Co–Co pairs at 4.15 Å, all at 4.22 Å, none at 4.23 Å, all at 4.38 Å and half at 6.88 Å)", "energy_meV_per_magnetic_atom": -81}, {"order": "spins opposed in half of the Co–Co pairs at 4.15 Å, none at 4.22 Å, all at 4.23 Å, all at 4.38 Å and half at 6.88 Å", "energy_meV_per_magnetic_atom": -78}, {"order": "spins opposed in half of the Co–Co pairs at 4.15 Å, all at 4.22 Å, none at 4.23 Å, none at 4.38 Å and half at 6.88 Å (0.8 μB on Co)", "energy_meV_per_magnetic_atom": -17.3}, {"order": "spins opposed in all of the Co–Co pairs at 4.15 Å, none at 4.22 Å, none at 4.23 Å, all at 4.38 Å and none at 6.88 Å (0.8 μB on Co)", "energy_meV_per_magnetic_atom": -17.0}, {"order": "no moments", "energy_meV_per_magnetic_atom": 0}]}, "structure": {"cell": {"a": 4.345, "b": 4.382, "c": 9.36, "alpha": 97.13, "beta": 90.03, "gamma": 90.36}, "sites": [["Y", "2i", 0.249, 0.1922, 0.2394], ["Co", "2i", 0.2502, 0.2982, 0.6525], ["Sn", "2i", 0.2501, 0.7541, 0.5], ["Sn", "2i", 0.2506, 0.3369, 0.9168]], "relaxed_in": "r²SCAN", "starting_structure": "a guess, made by putting other elements into a structure that a learned potential had relaxed, and scaling its cell"}, "ground_state": {"method": "r²SCAN", "program": "dft", "energy_above_hull_meV_per_atom": 93}, "notes_on_the_results": {"notes": ["By their coarse meshes of k-points, the list's energies can be several meV off.", "The crystal's structure is within 0.1 Å of space group P2_1/m.", "The crystal's relaxation began in space group Cmcm with 8 atoms in the primitive cell, and didn't keep that symmetry.", "Another structure of this formula, one from Alexandria in space group Cmcm, lies 14 meV per atom below the crystal.", "Spins are opposed in half of the Co–Co pairs at 4.15 Å and in all at 4.22 Å. The spins form (111) layers 1.1 to 1.7 Å apart, two up and two down. Only some starts reach its moments, and DFT often gives such a metal moments that the real one lacks, so this one's may not be real.", "This is the lowest state found from 27 collinear starts. The list's distances and energies, per Co, are from rougher runs with fewer k-points, on one structure close to the final one. With the two compared states relaxed and with the full k-points, this state lies 60 meV per Co below the state without moments. The list leaves out further states, from −15.7 up.", "The state without moments gains 54 meV per Co by a distortion that changes the crystal's symmetry, to which an opposed order led, and the comparison allows for that."]}}